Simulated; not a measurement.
{"material": "Zn on InGaAs₂(110)", "family": "semiconductors under one contact", "design": {"semiconductor": "InGaAs2", "face": "(110)", "contact": "Zn"}, "name": "Zn on InGaAs₂(110)", "semiconductor": "InGaAs2", "semiconductor_face": "(110)", "contact": "Zn", "contact_structure": "hcp", "contact_space_group": "P6_3/mmc", "spin": "none, so any magnetic order is left out", "terminating_element": null, "segregated_element": null, "method": "Periodic cells of alternating semiconductor and contact, each with two interfaces and its own orientation of the contact, which takes the strain. The learned potential PET-MAD chose each cell's endings and arrangement. Our DFT code then relaxed all but the semiconductor's middle in r²SCAN (PAW, 480 eV). A barrier joins r²SCAN's Fermi level to the bulk's HSE06 band edges through the electrostatic potential in that middle, with spin–orbit coupling in the valence edge. It and the interface energy are means of the cell's two interfaces. The interface energy is against the bulk semiconductor and the strained contact, whose strain energy is the learned potential's, at the chemical potentials given, which are in the middle of any range that is left free, and against the pure element for any added atoms. That with no reservoir has each cell at the potentials that favour it least, of those that the two crystals allow with the difference between the two mixed elements held as given. A relaxation has settled once its forces are under 0.12 eV/Å and the next step promises under 0.03 eV, or once they are under 0.35 eV/Å and two steps have gained under 0.03 eV.", "check_against_measurements": {"summary": "The calculated electron barriers were compared with 84 published values, for cleanly laid metals and a few silicides on 16 semiconductors, and their difference between two semiconductors under one contact was 0.42 eV off (root mean square), or 0.38 eV without two partly finished cases. Diamond, SiC, GaN and ZnO were then set aside, as their barriers had been 0.6 to 1.2 eV off in separate checks of changing the contact, and on the other eleven it was 0.30 eV off, against 0.58 eV for predicting none, with barriers that were 0.16 eV too low on average, and nearly 0.4 eV on ZnS, ZnTe and CdTe. The difference between two contacts on one III–V crystal was worse than predicting none, and so was that between two nitrides or other such compounds on Si or Ge. On Ge, counting a later comparison, six of the seven contacts that were calculated under 0.35 eV measure 0.49 to 0.60. The ordered alloys, InAs, GaSb, AlSb, AlP, BP, BAs, BeTe, CdSe, the polar faces of CdS, compound contacts on any of these but Si and Ge, hole barriers, interface energies and the effect of changing the face are unchecked.", "properties": {"electron barrier": {"bar": "missed, with an error in a change of 0.42 eV, against a bar of 0.40 and 1.50 for predicting no change, once two partly finished cases are counted", "least_change_taken_as_resolved": "0.45 eV"}}, "failed": {"a barrier's change between two contacts on one III–V crystal": "an error in a change of 0.22 eV, against a bar of 0.40 and 0.17 for predicting no change", "a barrier's change between two nitrides or other such compounds on Si or Ge": "an error in a change of 0.36 eV, against a bar of 0.40 and 0.26 for predicting no change"}}, "notes": ["arsenic's chemical potential is against its layers as r²SCAN relaxed them, which lie much further apart than in grey arsenic", "every interface is clean and at 0 K; the search lets the outer 3 to 4 Å of each crystal mix, which for a reactive metal can take up most or all of the contact, as that may be only 11 Å thick", "the search is short and can miss the lowest arrangement, and the barriers have no image lowering or band bending", "the k-mesh is shifted to leave out the zone's centre, so states at a band's very edge aren't sampled; a negative barrier means that the Fermi level lies in the band, and its size is rough", "VASP supplied the band edges' small steps from the k-mesh to the true extrema, and the spin–orbit shift", "the two mixed elements' chemical potentials differ as the energies of formation of InAs and GaAs do, or as nearly as the contact allows", "InGaAs₂ is an ordered crystal, which stands for the alloy with equal parts"], "caution": "Some of these results are doubtful; see the notes after them.", "electron_barrier_eV": 0.07, "hole_barrier_eV": 0.45, "hse06_band_gap_eV": 0.52, "interface_energy_J_per_m2": 0.64, "interface_energy_with_no_reservoir_J_per_m2": 0.72, "values_are": "means over the cells", "cells_without_a_result": 0, "barrier_standard_error_eV": 0.07, "barrier_standard_error_is": "from the 0.14 eV by which such a contact's cells usually scatter", "chemical_potentials_against_the_elements_eV": {"In": -0.36, "Ga": -0.49, "As": -0.36, "Zn": 0.0}, "cells": [{"contact_face": "(10-10)", "contact_strains_percent": [3.5, -5.5], "area_angstrom2": 98.4, "formula": "As52Ga24In26Zn91", "electron_barrier_eV": 0.04, "hole_barrier_eV": 0.48, "interface_energy_J_per_m2": 0.63, "k_mesh": [4, 4, 1], "largest_force_eV_per_angstrom": 0.041, "relaxation_settled": true, "thickest_mixed_layer_angstrom": 0.3, "contact_atoms": 91, "contact_atoms_over_3.6_angstrom_from_the_semiconductors": 63, "structure_from_the_learned_potential": {"lattice_angstrom": [[8.308, 5.92, 0.0], [-8.308, 5.92, 0.0], [5.854, 2.764, 40.602]], "species": ["Zn", "Zn", "Zn", "Zn", "Zn", "Zn", "Zn", "Zn", "Zn", "Zn", "Zn", "Zn", "Zn", "Zn", "Zn", "Zn", "Zn", "Zn", "Zn", "Zn", "Zn", "Zn", "Zn", "Zn", "Zn", "Zn", "Zn", "Zn", "Zn", "Zn", "As", "In", "As", "As", "As", "In", "Zn", "As", "As", "Ga", "As", "Ga", "Ga", "As", "Ga", "As", "As", "As", "As", "In", "In", "In", "In", "Ga", "Ga", "Ga", "Ga", "As", "As", "As", "As", "As", "In", "As", "In", "As", "In", "As", "In", "Ga", "As", "Ga", "As", "Ga", "As", "Ga", "As", "As", "In", "As", "In", "As", "In", "As", "In", "Ga", "As", "Ga", "As", "Ga", "As", "Ga", "As", "As", "In", "As", "In", "As", "In", "As", "In", "Ga", "As", "Ga", "As", "Ga", "As", "Ga", "As", "As", "As", "As", "As", "In", "In", "In", "In", "Ga", "Ga", "Ga", "Ga", "As", "As", "As", "As", "As", "As", "In", "As", "As", "In", "In", "In", "Zn", "Zn", "Zn", "Zn", "Zn", "Zn", "Zn", "Zn", "Zn", "Zn", "Zn", "Zn", "Zn", "Zn", "Zn", "Zn", "Zn", "Zn", "Zn", "Zn", "Zn", "Zn", "Zn", "Zn", "Zn", "Zn", "Zn", "Zn", "Zn", "Zn", "Zn", "Zn", "Zn", "Zn", "Zn", "Zn", "Zn", "Zn", "Zn", "Zn", "Zn", "Zn", "Zn", "Zn", "Zn", "Zn", "Zn", "Zn", "Zn", "Zn", "Zn", "Zn", "Zn", "Zn", "Zn", "Zn", "Zn", "Zn", "Zn", "Zn"], "cartesian_positions_angstrom": [[-1.394, 8.039, -18.264], [0.15, 10.16, -17.885], [3.293, 7.788, -18.238], [5.485, 6.271, -17.756], [0.896, 6.632, -17.854], [4.322, 3.937, -17.485], [2.304, 9.69, -16.149], [2.16, 2.571, -17.983], [-0.16, 1.196, -17.907], [-4.182, 4.394, -17.787], [-2.176, 2.87, -18.058], [-1.921, 5.501, -17.286], [-3.857, 7.2, -17.995], [2.103, 4.636, -16.159], [0.028, 3.959, -17.429], [-6.202, 5.93, -17.534], [-1.854, 10.293, -16.218], [0.048, 8.485, -15.866], [2.223, 7.176, -15.733], [-2.332, 7.637, -15.854], [6.732, 7.249, -15.725], [4.312, 5.743, -15.382], [4.497, 8.306, -15.976], [-3.906, 5.706, -15.479], [3.517, 2.369, -15.518], [0.316, 11.463, -15.532], [0.887, 2.184, -15.621], [-0.191, 5.926, -15.413], [-6.059, 6.48, -14.058], [2.083, 8.823, -13.45], [0.018, 4.498, -13.456], [-2.1, 2.924, -13.641], [-4.31, 4.509, -13.374], [4.172, 4.473, -13.323], [0.186, 10.402, -13.29], [-2.001, 8.87, -13.439], [2.082, 3.196, -13.296], [2.097, 7.281, -11.58], [-6.227, 7.327, -11.534], [0.052, 5.88, -11.405], [6.21, 7.308, -11.483], [-0.017, 11.888, -11.325], [4.154, 5.932, -11.346], [-2.035, 7.222, -11.424], [-4.144, 5.929, -11.325], [0.006, 4.557, -9.33], [4.18, 4.561, -9.305], [-4.172, 4.54, -9.308], [0.014, 10.476, -9.315], [2.069, 8.84, -9.449], [-2.076, 2.969, -9.381], [-2.06, 8.875, -9.358], [2.092, 2.99, -9.362], [0.013, 5.926, -7.257], [-4.153, 5.922, -7.253], [4.154, 5.937, -7.246], [0.0, 11.845, -7.253], [2.078, 7.303, -7.303], [6.237, 7.296, -7.288], [-2.071, 7.281, -7.272], [-6.226, 7.289, -7.296], [-4.154, 4.557, -5.193], [2.077, 8.88, -5.193], [0.0, 10.478, -5.193], [-2.077, 8.88, -5.193], [0.0, 4.557, -5.193], [-2.077, 2.96, -5.193], [4.154, 4.557, -5.193], [2.077, 2.96, -5.193], [-4.154, 5.92, -3.116], [2.077, 7.283, -3.116], [-8.308, 5.92, -3.116], [-2.077, 7.283, -3.116], [0.0, 5.92, -3.116], [6.231, 7.283, -3.116], [4.154, 5.92, -3.116], [-6.231, 7.283, -3.116], [-4.154, 4.557, -1.038], [2.077, 8.88, -1.038], [0.0, 10.478, -1.038], [-2.077, 8.88, -1.038], [0.0, 4.557, -1.038], [-2.077, 2.96, -1.038], [4.154, 4.557, -1.038], [2.077, 2.96, -1.038], [-4.154, 5.92, 1.038], [2.077, 7.283, 1.038], [-8.308, 5.92, 1.038], [-2.077, 7.283, 1.038], [0.0, 5.92, 1.038], [6.231, 7.283, 1.038], [4.154, 5.92, 1.038], [-6.231, 7.283, 1.038], [-4.154, 4.557, 3.116], [2.077, 8.88, 3.116], [0.0, 10.478, 3.116], [-2.077, 8.88, 3.116], [0.0, 4.557, 3.116], [-2.077, 2.96, 3.116], [4.154, 4.557, 3.116], [2.077, 2.96, 3.116], [-4.154, 5.92, 5.193], [2.077, 7.283, 5.193], [-8.308, 5.92, 5.193], [-2.077, 7.283, 5.193], [0.0, 5.92, 5.193], [6.231, 7.283, 5.193], [4.154, 5.92, 5.193], [-6.231, 7.283, 5.193], [0.002, 10.454, 7.229], [-4.159, 4.528, 7.224], [-0.011, 4.555, 7.275], [4.154, 4.551, 7.273], [2.071, 2.97, 7.273], [-2.082, 8.877, 7.28], [-2.085, 2.933, 7.302], [2.077, 8.848, 7.3], [-0.023, 11.835, 9.255], [-4.14, 5.907, 9.241], [0.006, 5.948, 9.319], [4.165, 5.831, 9.39], [-6.246, 7.258, 9.333], [-2.084, 7.291, 9.381], [6.208, 7.261, 9.412], [2.116, 7.256, 9.428], [-0.054, 10.451, 11.263], [-4.113, 4.66, 11.35], [2.098, 8.946, 11.444], [-0.075, 4.593, 11.429], [4.112, 4.441, 11.483], [2.1, 2.702, 11.569], [-2.072, 8.723, 11.618], [-2.136, 2.894, 11.542], [-3.508, 6.317, 13.075], [-0.935, 6.377, 13.121], [-0.144, 11.671, 13.374], [3.784, 5.955, 13.372], [1.28, 4.835, 13.504], [-6.005, 6.703, 13.533], [0.218, 2.344, 13.796], [1.576, 7.417, 13.764], [-0.618, 8.766, 14.009], [6.111, 7.299, 13.721], [3.908, 8.6, 13.878], [1.694, 10.01, 14.212], [5.957, 4.743, 14.405], [-2.229, 5.893, 15.331], [-4.285, 7.552, 15.3], [-0.328, 4.24, 15.582], [1.926, 3.083, 15.626], [0.059, 7.033, 15.954], [2.249, 5.703, 15.641], [4.152, 4.065, 16.159], [-2.054, 8.546, 16.195], [-4.587, 4.9, 15.284], [-2.677, 3.243, 15.77], [4.767, 6.655, 15.832], [-6.682, 6.478, 16.037], [-0.934, 1.293, 16.007], [-0.165, 10.456, 15.937], [2.534, 8.209, 16.209], [4.119, 8.931, 18.123], [0.716, 5.311, 17.89], [2.043, 10.326, 17.568], [-1.369, 6.828, 18.17], [0.065, 11.947, 18.123], [-3.466, 8.357, 18.414], [6.3, 7.57, 18.475], [2.666, 3.715, 18.426], [-3.815, 5.866, 17.584], [1.445, 7.759, 18.619], [-5.834, 7.057, 18.638], [-0.567, 9.301, 18.264], [0.384, 2.699, 17.94], [5.936, 5.101, 17.64], [-1.808, 4.246, 18.053], [3.513, 6.219, 18.0], [3.385, 10.735, 19.849], [-0.1, 6.652, 20.974], [1.196, 11.872, 20.605], [-1.904, 8.415, 20.541], [7.455, 7.462, 21.11], [-4.052, 9.852, 20.473], [5.42, 9.075, 20.537], [2.221, 5.658, 20.212], [-4.588, 7.125, 21.153], [0.643, 9.283, 20.524], [1.584, 2.619, 20.792], [-1.362, 10.971, 20.138], [-0.41, 4.06, 20.214], [4.873, 6.52, 20.394], [-2.445, 5.764, 20.308], [2.985, 8.252, 20.749]]}, "structure_relaxed_in_r2scan": {"lattice_angstrom": [[8.308, 5.92, 0.0], [-8.308, 5.92, 0.0], [5.774, 2.575, 40.631]], "species": ["Zn", "Zn", "Zn", "Zn", "Zn", "Zn", "Zn", "Zn", "Zn", "Zn", "Zn", "Zn", "Zn", "Zn", "Zn", "Zn", "Zn", "Zn", "Zn", "Zn", "Zn", "Zn", "Zn", "Zn", "Zn", "Zn", "Zn", "Zn", "Zn", "Zn", "As", "In", "As", "As", "As", "In", "Zn", "As", "As", "Ga", "As", "Ga", "Ga", "As", "Ga", "As", "As", "As", "As", "In", "In", "In", "In", "Ga", "Ga", "Ga", "Ga", "As", "As", "As", "As", "As", "In", "As", "In", "As", "In", "As", "In", "Ga", "As", "Ga", "As", "Ga", "As", "Ga", "As", "As", "In", "As", "In", "As", "In", "As", "In", "Ga", "As", "Ga", "As", "Ga", "As", "Ga", "As", "As", "In", "As", "In", "As", "In", "As", "In", "Ga", "As", "Ga", "As", "Ga", "As", "Ga", "As", "As", "As", "As", "As", "In", "In", "In", "In", "Ga", "Ga", "Ga", "Ga", "As", "As", "As", "As", "As", "As", "In", "As", "As", "In", "In", "In", "Zn", "Zn", "Zn", "Zn", "Zn", "Zn", "Zn", "Zn", "Zn", "Zn", "Zn", "Zn", "Zn", "Zn", "Zn", "Zn", "Zn", "Zn", "Zn", "Zn", "Zn", "Zn", "Zn", "Zn", "Zn", "Zn", "Zn", "Zn", "Zn", "Zn", "Zn", "Zn", "Zn", "Zn", "Zn", "Zn", "Zn", "Zn", "Zn", "Zn", "Zn", "Zn", "Zn", "Zn", "Zn", "Zn", "Zn", "Zn", "Zn", "Zn", "Zn", "Zn", "Zn", "Zn", "Zn", "Zn", "Zn", "Zn", "Zn", "Zn"], "cartesian_positions_angstrom": [[-1.397, 8.17, -18.248], [0.22, 10.224, -17.949], [3.268, 7.825, -18.262], [5.366, 6.31, -17.8], [0.791, 6.685, -17.837], [4.363, 3.864, -17.46], [2.327, 9.668, -16.193], [2.175, 2.585, -18.016], [-0.151, 1.188, -17.913], [-4.113, 4.408, -17.742], [-2.154, 2.876, -18.043], [-1.854, 5.548, -17.36], [-3.844, 7.169, -17.975], [2.136, 4.698, -16.373], [0.027, 3.915, -17.426], [-6.157, 5.946, -17.55], [-1.823, 10.342, -16.334], [0.054, 8.506, -15.912], [2.229, 7.18, -15.73], [-2.338, 7.664, -15.842], [6.722, 7.13, -15.719], [4.291, 5.703, -15.401], [4.513, 8.289, -15.982], [-3.863, 5.704, -15.462], [3.502, 2.36, -15.51], [0.334, 11.395, -15.502], [0.875, 2.135, -15.63], [-0.167, 5.91, -15.405], [-6.056, 6.447, -14.081], [2.093, 8.865, -13.368], [0.013, 4.517, -13.425], [-2.08, 2.914, -13.674], [-4.292, 4.51, -13.351], [4.131, 4.455, -13.324], [0.148, 10.345, -13.258], [-2.044, 8.86, -13.421], [2.044, 3.157, -13.342], [2.081, 7.268, -11.552], [-6.238, 7.317, -11.53], [0.027, 5.882, -11.379], [6.204, 7.293, -11.498], [-0.016, 11.869, -11.335], [4.135, 5.92, -11.349], [-2.06, 7.218, -11.399], [-4.162, 5.913, -11.315], [-0.003, 4.549, -9.31], [4.167, 4.562, -9.298], [-4.178, 4.533, -9.29], [0.006, 10.48, -9.302], [2.061, 8.842, -9.438], [-2.084, 2.956, -9.395], [-2.068, 8.882, -9.358], [2.086, 2.985, -9.368], [0.007, 5.924, -7.252], [-4.156, 5.921, -7.25], [4.148, 5.935, -7.245], [-0.006, 11.846, -7.249], [2.072, 7.299, -7.297], [6.228, 7.294, -7.288], [-2.076, 7.281, -7.275], [-6.231, 7.286, -7.294], [-4.154, 4.557, -5.193], [2.077, 8.88, -5.193], [0.0, 10.478, -5.193], [-2.077, 8.88, -5.193], [0.0, 4.557, -5.193], [-2.077, 2.96, -5.193], [4.154, 4.557, -5.193], [2.077, 2.96, -5.193], [-4.154, 5.92, -3.116], [2.077, 7.283, -3.116], [-8.308, 5.92, -3.116], [-2.077, 7.283, -3.116], [0.0, 5.92, -3.116], [6.231, 7.283, -3.116], [4.154, 5.92, -3.116], [-6.231, 7.283, -3.116], [-4.154, 4.557, -1.038], [2.077, 8.88, -1.038], [0.0, 10.478, -1.038], [-2.077, 8.88, -1.038], [0.0, 4.557, -1.038], [-2.077, 2.96, -1.038], [4.154, 4.557, -1.038], [2.077, 2.96, -1.038], [-4.154, 5.92, 1.038], [2.077, 7.283, 1.038], [-8.308, 5.92, 1.038], [-2.077, 7.283, 1.038], [0.0, 5.92, 1.038], [6.231, 7.283, 1.038], [4.154, 5.92, 1.038], [-6.231, 7.283, 1.038], [-4.154, 4.557, 3.116], [2.077, 8.88, 3.116], [0.0, 10.478, 3.116], [-2.077, 8.88, 3.116], [0.0, 4.557, 3.116], [-2.077, 2.96, 3.116], [4.154, 4.557, 3.116], [2.077, 2.96, 3.116], [-4.154, 5.92, 5.193], [2.077, 7.283, 5.193], [-8.308, 5.92, 5.193], [-2.077, 7.283, 5.193], [0.0, 5.92, 5.193], [6.231, 7.283, 5.193], [4.154, 5.92, 5.193], [-6.231, 7.283, 5.193], [0.025, 10.456, 7.217], [-4.137, 4.539, 7.22], [0.007, 4.566, 7.268], [4.172, 4.562, 7.263], [2.092, 2.977, 7.272], [-2.062, 8.884, 7.282], [-2.064, 2.942, 7.303], [2.102, 8.854, 7.302], [0.019, 11.85, 9.235], [-4.102, 5.929, 9.237], [0.043, 5.971, 9.307], [4.192, 5.858, 9.373], [-6.208, 7.271, 9.327], [-2.048, 7.321, 9.393], [6.249, 7.261, 9.393], [2.146, 7.281, 9.428], [0.014, 10.478, 11.24], [-4.024, 4.626, 11.303], [2.157, 8.977, 11.465], [-0.006, 4.583, 11.379], [4.158, 4.487, 11.468], [2.144, 2.74, 11.568], [-2.021, 8.774, 11.642], [-2.051, 2.88, 11.551], [-3.524, 6.233, 13.082], [-0.95, 6.387, 13.073], [-0.105, 11.638, 13.399], [3.767, 5.948, 13.403], [1.208, 4.861, 13.534], [-5.963, 6.765, 13.521], [0.227, 2.327, 13.874], [1.579, 7.418, 13.771], [-0.595, 8.778, 14.019], [6.134, 7.274, 13.731], [3.901, 8.597, 13.885], [1.681, 9.955, 14.396], [5.923, 4.723, 14.335], [-2.192, 5.883, 15.303], [-4.264, 7.493, 15.331], [-0.283, 4.247, 15.632], [1.94, 3.042, 15.726], [0.056, 7.0, 15.938], [2.266, 5.646, 15.664], [4.184, 4.055, 16.089], [-2.043, 8.524, 16.151], [-4.555, 4.879, 15.325], [-2.621, 3.269, 15.658], [4.746, 6.701, 15.841], [-6.69, 6.429, 15.967], [-0.945, 1.346, 16.086], [-0.286, 10.542, 15.923], [2.51, 8.134, 16.277], [4.165, 9.002, 18.07], [0.721, 5.303, 17.943], [2.009, 10.304, 17.537], [-1.33, 6.843, 18.231], [0.087, 11.96, 18.13], [-3.432, 8.351, 18.387], [6.31, 7.602, 18.577], [2.741, 3.75, 18.334], [-3.819, 5.841, 17.652], [1.291, 7.707, 18.648], [-5.815, 7.057, 18.647], [-0.638, 9.339, 18.216], [0.412, 2.726, 18.028], [5.869, 5.179, 17.668], [-1.768, 4.258, 18.001], [3.494, 6.332, 18.018], [3.223, 10.641, 19.893], [-0.113, 6.537, 20.969], [1.105, 11.895, 20.616], [-1.888, 8.37, 20.52], [7.348, 7.394, 21.189], [-4.116, 9.698, 20.507], [5.25, 8.992, 20.575], [2.23, 5.562, 20.202], [-4.708, 7.04, 21.188], [0.634, 9.339, 20.458], [1.521, 2.634, 20.653], [-1.421, 10.956, 20.123], [-0.605, 3.961, 20.296], [4.789, 6.42, 20.37], [-2.553, 5.709, 20.245], [2.855, 8.11, 20.703]]}}, {"contact_face": "(0001)", "contact_strains_percent": [6.0, 3.5], "area_angstrom2": 98.4, "formula": "As52Ga24In25Zn90", "electron_barrier_eV": 0.05, "hole_barrier_eV": 0.47, "interface_energy_J_per_m2": 0.66, "k_mesh": [4, 2, 1], "largest_force_eV_per_angstrom": 0.061, "relaxation_settled": true, "thickest_mixed_layer_angstrom": 1.7, "contact_atoms": 90, "contact_atoms_over_3.6_angstrom_from_the_semiconductors": 60, "structure_from_the_learned_potential": {"lattice_angstrom": [[4.154, 5.92, 0.0], [-12.462, 5.92, 0.0], [-7.078, -0.363, 39.839]], "species": ["Zn", "Zn", "Zn", "Zn", "Zn", "Zn", "Zn", "Zn", "Zn", "Zn", "Zn", "Zn", "Zn", "Zn", "Zn", "Zn", "Zn", "Zn", "Zn", "Zn", "Zn", "Zn", "Zn", "Zn", "Zn", "Zn", "Zn", "Zn", "Zn", "In", "As", "As", "As", "In", "In", "Zn", "As", "As", "Ga", "As", "Ga", "Ga", "As", "Ga", "As", "As", "As", "As", "As", "In", "In", "In", "In", "Ga", "Ga", "Ga", "Ga", "As", "As", "As", "As", "As", "In", "As", "In", "As", "In", "As", "In", "Ga", "As", "Ga", "As", "Ga", "As", "Ga", "As", "As", "In", "As", "In", "As", "In", "As", "In", "Ga", "As", "Ga", "As", "Ga", "As", "Ga", "As", "As", "In", "As", "In", "As", "In", "As", "In", "Ga", "As", "Ga", "As", "Ga", "As", "Ga", "As", "As", "As", "As", "As", "In", "In", "In", "In", "Ga", "Ga", "Ga", "Ga", "As", "As", "As", "As", "Zn", "As", "As", "Zn", "As", "As", "In", "Zn", "In", "Zn", "Zn", "Zn", "Zn", "Zn", "Zn", "Zn", "Zn", "Zn", "Zn", "Zn", "Zn", "Zn", "Zn", "Zn", "Zn", "Zn", "Zn", "Zn", "Zn", "Zn", "Zn", "Zn", "Zn", "Zn", "Zn", "Zn", "Zn", "Zn", "Zn", "Zn", "Zn", "Zn", "Zn", "Zn", "Zn", "Zn", "Zn", "Zn", "Zn", "Zn", "Zn", "Zn", "Zn", "Zn", "Zn", "Zn", "Zn", "Zn", "Zn", "Zn", "Zn", "Zn", "Zn", "Zn", "Zn", "Zn"], "cartesian_positions_angstrom": [[1.434, 2.633, -17.894], [0.986, 5.467, -17.868], [-0.875, 1.03, -17.882], [-6.318, 8.833, -17.929], [-3.954, 7.509, -17.902], [-5.836, 3.26, -17.862], [-3.358, 2.226, -17.846], [-8.592, 7.283, -17.85], [-6.204, 6.143, -17.831], [-3.665, 4.819, -17.776], [-8.282, 4.518, -17.78], [-8.715, 10.073, -17.811], [-10.828, 5.825, -17.754], [-1.565, 6.369, -17.748], [-1.187, 3.733, -17.632], [2.059, 4.258, -15.893], [-3.283, 8.854, -15.848], [-0.073, 2.37, -15.731], [-5.365, 4.847, -15.763], [-0.713, 7.924, -15.733], [1.801, 6.962, -15.728], [-5.738, 10.337, -15.713], [-10.118, 7.228, -15.678], [-7.87, 8.645, -15.704], [-0.396, 5.371, -15.586], [-5.488, 7.518, -15.64], [-8.187, 11.655, -15.472], [-2.976, 6.302, -15.418], [-7.68, 6.106, -15.32], [-2.123, 2.728, -13.646], [-3.963, 4.698, -13.613], [-8.348, 4.54, -13.471], [-0.082, 4.441, -13.363], [-1.975, 8.91, -13.443], [-10.414, 8.78, -13.427], [-6.263, 8.932, -13.456], [-8.272, 10.376, -13.368], [-6.218, 7.358, -11.605], [-4.16, 5.998, -11.458], [-2.102, 1.312, -11.44], [-8.268, 5.95, -11.394], [-0.006, 5.879, -11.341], [-2.035, 7.3, -11.404], [-8.338, 11.791, -11.334], [-10.4, 7.214, -11.377], [-4.143, 4.601, -9.391], [-8.3, 4.568, -9.344], [-0.013, 4.528, -9.296], [-8.298, 10.439, -9.293], [-6.207, 8.854, -9.423], [-2.103, 2.955, -9.375], [-2.058, 8.922, -9.327], [-10.388, 8.872, -9.32], [-4.153, 5.93, -7.272], [-8.296, 5.925, -7.26], [-0.001, 5.926, -7.246], [-8.312, 11.842, -7.249], [-6.222, 7.3, -7.302], [-2.082, 1.369, -7.284], [-2.072, 7.293, -7.277], [-10.383, 7.27, -7.259], [-8.308, 4.557, -5.193], [-6.231, 8.88, -5.193], [-4.154, 4.557, -5.193], [-6.231, 2.96, -5.193], [-8.308, 10.478, -5.193], [-10.385, 8.88, -5.193], [0.0, 4.557, -5.193], [-2.077, 2.96, -5.193], [-8.308, 5.92, -3.116], [-6.231, 7.283, -3.116], [-4.154, 5.92, -3.116], [-2.077, 7.283, -3.116], [-12.462, 5.92, -3.116], [-10.385, 7.283, -3.116], [0.0, 5.92, -3.116], [-2.077, 1.363, -3.116], [-8.308, 4.557, -1.038], [-6.231, 8.88, -1.038], [-4.154, 4.557, -1.038], [-6.231, 2.96, -1.038], [-8.308, 10.478, -1.038], [-10.385, 8.88, -1.038], [0.0, 4.557, -1.038], [-2.077, 2.96, -1.038], [-8.308, 5.92, 1.038], [-6.231, 7.283, 1.038], [-4.154, 5.92, 1.038], [-2.077, 7.283, 1.038], [-12.462, 5.92, 1.038], [-10.385, 7.283, 1.038], [0.0, 5.92, 1.038], [-2.077, 1.363, 1.038], [-8.308, 4.557, 3.116], [-6.231, 8.88, 3.116], [-4.154, 4.557, 3.116], [-2.077, 8.88, 3.116], [-8.308, 10.478, 3.116], [-10.385, 8.88, 3.116], [0.0, 4.557, 3.116], [-2.077, 2.96, 3.116], [-8.308, 5.92, 5.193], [-6.231, 7.283, 5.193], [-4.154, 5.92, 5.193], [-2.077, 7.283, 5.193], [-12.462, 5.92, 5.193], [-10.385, 7.283, 5.193], [0.0, 5.92, 5.193], [-2.077, 1.363, 5.193], [-4.154, 4.544, 7.242], [-8.309, 4.566, 7.263], [-8.315, 10.454, 7.252], [-0.003, 4.523, 7.26], [-2.082, 8.893, 7.249], [-6.229, 8.872, 7.29], [-2.082, 2.923, 7.302], [-10.393, 8.842, 7.31], [-4.198, 5.942, 9.257], [-8.298, 6.008, 9.261], [-8.286, 11.852, 9.274], [0.001, 5.816, 9.363], [-2.072, 7.213, 9.286], [-2.104, 1.324, 9.41], [-6.226, 7.365, 9.459], [-10.386, 7.317, 9.468], [-2.069, 2.923, 11.19], [-4.095, 4.498, 11.284], [-8.344, 4.57, 11.319], [-6.177, 8.963, 11.275], [-0.001, 4.303, 11.364], [-8.378, 10.389, 11.374], [-2.049, 8.756, 11.35], [-10.406, 8.815, 11.372], [2.997, 6.619, 12.893], [-4.151, 6.147, 13.134], [-8.694, 6.217, 13.174], [-3.642, 2.255, 13.255], [-1.984, 4.365, 13.311], [-6.732, 10.563, 13.342], [0.329, 5.637, 13.374], [-6.423, 7.565, 13.419], [-6.384, 4.93, 13.398], [-4.154, 8.737, 13.505], [-8.816, 8.749, 13.463], [-11.022, 7.415, 13.438], [-1.886, 7.191, 13.507], [-4.953, 3.728, 15.386], [1.882, 5.652, 15.432], [-2.801, 5.474, 15.476], [-0.27, 4.132, 15.454], [-10.174, 5.902, 15.468], [-0.14, 1.376, 15.476], [-8.245, 10.303, 15.486], [-7.773, 4.63, 15.519], [-2.457, 2.776, 15.516], [-5.781, 9.006, 15.562], [-10.401, 8.827, 15.548], [-5.359, 6.318, 15.532], [-7.905, 7.33, 15.565], [-0.43, 7.029, 15.587], [-2.955, 8.044, 15.761], [1.228, 4.203, 17.702], [1.05, 7.031, 17.665], [-8.8, 8.81, 17.686], [3.41, 5.73, 17.63], [-0.947, 2.717, 17.66], [-6.349, 7.635, 17.736], [-6.628, 10.375, 17.648], [-10.996, 7.269, 17.663], [-3.788, 6.585, 17.728], [-4.113, 9.23, 17.764], [-8.57, 6.029, 17.708], [-1.241, 5.462, 17.663], [-1.414, 8.229, 17.823], [-6.058, 4.909, 17.644], [-3.466, 3.932, 17.7], [1.875, 5.613, 19.839], [-2.533, 2.51, 19.805], [-8.157, 10.282, 19.838], [-0.085, 1.24, 19.746], [-0.327, 4.089, 19.884], [-5.642, 9.129, 19.889], [-10.111, 5.895, 19.821], [-10.36, 8.719, 19.849], [-3.1, 8.032, 19.899], [-7.598, 4.765, 19.876], [-7.895, 7.479, 19.867], [-0.556, 6.811, 19.822], [-4.999, 3.752, 19.922], [-5.38, 6.409, 19.812], [-2.79, 5.304, 19.869]]}, "structure_relaxed_in_r2scan": {"lattice_angstrom": [[4.154, 5.92, 0.0], [-12.462, 5.92, 0.0], [-7.126, -0.296, 39.917]], "species": ["Zn", "Zn", "Zn", "Zn", "Zn", "Zn", "Zn", "Zn", "Zn", "Zn", "Zn", "Zn", "Zn", "Zn", "Zn", "Zn", "Zn", "Zn", "Zn", "Zn", "Zn", "Zn", "Zn", "Zn", "Zn", "Zn", "Zn", "Zn", "Zn", "In", "As", "As", "As", "In", "In", "Zn", "As", "As", "Ga", "As", "Ga", "Ga", "As", "Ga", "As", "As", "As", "As", "As", "In", "In", "In", "In", "Ga", "Ga", "Ga", "Ga", "As", "As", "As", "As", "As", "In", "As", "In", "As", "In", "As", "In", "Ga", "As", "Ga", "As", "Ga", "As", "Ga", "As", "As", "In", "As", "In", "As", "In", "As", "In", "Ga", "As", "Ga", "As", "Ga", "As", "Ga", "As", "As", "In", "As", "In", "As", "In", "As", "In", "Ga", "As", "Ga", "As", "Ga", "As", "Ga", "As", "As", "As", "As", "As", "In", "In", "In", "In", "Ga", "Ga", "Ga", "Ga", "As", "As", "As", "As", "Zn", "As", "As", "Zn", "As", "As", "In", "Zn", "In", "Zn", "Zn", "Zn", "Zn", "Zn", "Zn", "Zn", "Zn", "Zn", "Zn", "Zn", "Zn", "Zn", "Zn", "Zn", "Zn", "Zn", "Zn", "Zn", "Zn", "Zn", "Zn", "Zn", "Zn", "Zn", "Zn", "Zn", "Zn", "Zn", "Zn", "Zn", "Zn", "Zn", "Zn", "Zn", "Zn", "Zn", "Zn", "Zn", "Zn", "Zn", "Zn", "Zn", "Zn", "Zn", "Zn", "Zn", "Zn", "Zn", "Zn", "Zn", "Zn", "Zn", "Zn", "Zn", "Zn", "Zn"], "cartesian_positions_angstrom": [[1.442, 2.587, -17.952], [1.035, 5.409, -17.901], [-0.838, 1.004, -17.9], [-6.325, 8.836, -17.958], [-3.937, 7.524, -17.947], [-5.807, 3.223, -17.89], [-3.344, 2.201, -17.846], [-8.567, 7.288, -17.894], [-6.177, 6.1, -17.892], [-3.663, 4.826, -17.846], [-8.286, 4.508, -17.857], [-8.739, 10.072, -17.87], [-10.803, 5.774, -17.823], [-1.529, 6.352, -17.767], [-1.153, 3.736, -17.694], [2.06, 4.132, -15.928], [-3.286, 8.875, -15.875], [-0.099, 2.371, -15.741], [-5.341, 4.843, -15.781], [-0.752, 7.839, -15.716], [1.787, 6.892, -15.725], [-5.719, 10.313, -15.757], [-10.138, 7.218, -15.684], [-7.876, 8.673, -15.713], [-0.348, 5.315, -15.541], [-5.522, 7.522, -15.641], [-8.186, 11.588, -15.51], [-3.006, 6.283, -15.476], [-7.725, 6.053, -15.391], [-2.165, 2.699, -13.654], [-3.956, 4.709, -13.588], [-8.344, 4.567, -13.419], [-0.132, 4.4, -13.275], [-1.979, 8.932, -13.46], [-10.415, 8.828, -13.393], [-6.256, 9.002, -13.416], [-8.281, 10.416, -13.317], [-6.222, 7.375, -11.6], [-4.157, 6.025, -11.462], [-2.132, 1.308, -11.42], [-8.271, 5.969, -11.373], [-0.041, 5.88, -11.317], [-2.043, 7.333, -11.391], [-8.354, 11.814, -11.311], [-10.405, 7.224, -11.363], [-4.139, 4.624, -9.384], [-8.303, 4.586, -9.323], [-0.024, 4.533, -9.27], [-8.301, 10.453, -9.274], [-6.208, 8.866, -9.426], [-2.111, 2.956, -9.38], [-2.057, 8.944, -9.327], [-10.393, 8.883, -9.329], [-4.151, 5.935, -7.272], [-8.301, 5.932, -7.253], [-0.004, 5.928, -7.24], [-8.315, 11.845, -7.244], [-6.223, 7.303, -7.298], [-2.087, 1.371, -7.279], [-2.069, 7.302, -7.276], [-10.387, 7.278, -7.259], [-8.308, 4.557, -5.193], [-6.231, 8.88, -5.193], [-4.154, 4.557, -5.193], [-6.231, 2.96, -5.193], [-8.308, 10.478, -5.193], [-10.385, 8.88, -5.193], [0.0, 4.557, -5.193], [-2.077, 2.96, -5.193], [-8.308, 5.92, -3.116], [-6.231, 7.283, -3.116], [-4.154, 5.92, -3.116], [-2.077, 7.283, -3.116], [-12.462, 5.92, -3.116], [-10.385, 7.283, -3.116], [0.0, 5.92, -3.116], [-2.077, 1.363, -3.116], [-8.308, 4.557, -1.038], [-6.231, 8.88, -1.038], [-4.154, 4.557, -1.038], [-6.231, 2.96, -1.038], [-8.308, 10.478, -1.038], [-10.385, 8.88, -1.038], [0.0, 4.557, -1.038], [-2.077, 2.96, -1.038], [-8.308, 5.92, 1.038], [-6.231, 7.283, 1.038], [-4.154, 5.92, 1.038], [-2.077, 7.283, 1.038], [-12.462, 5.92, 1.038], [-10.385, 7.283, 1.038], [0.0, 5.92, 1.038], [-2.077, 1.363, 1.038], [-8.308, 4.557, 3.116], [-6.231, 8.88, 3.116], [-4.154, 4.557, 3.116], [-2.077, 8.88, 3.116], [-8.308, 10.478, 3.116], [-10.385, 8.88, 3.116], [0.0, 4.557, 3.116], [-2.077, 2.96, 3.116], [-8.308, 5.92, 5.193], [-6.231, 7.283, 5.193], [-4.154, 5.92, 5.193], [-2.077, 7.283, 5.193], [-12.462, 5.92, 5.193], [-10.385, 7.283, 5.193], [0.0, 5.92, 5.193], [-2.077, 1.363, 5.193], [-4.147, 4.549, 7.222], [-8.298, 4.571, 7.253], [-8.316, 10.462, 7.241], [-0.003, 4.528, 7.248], [-2.071, 8.891, 7.257], [-6.226, 8.884, 7.291], [-2.079, 2.923, 7.306], [-10.393, 8.843, 7.314], [-4.192, 5.958, 9.235], [-8.278, 6.023, 9.255], [-8.279, 11.865, 9.271], [0.002, 5.819, 9.358], [-2.064, 7.219, 9.28], [-2.1, 1.316, 9.394], [-6.214, 7.38, 9.445], [-10.375, 7.314, 9.453], [-2.102, 2.918, 11.175], [-4.07, 4.489, 11.206], [-8.324, 4.563, 11.284], [-6.167, 8.982, 11.264], [-0.001, 4.25, 11.304], [-8.374, 10.38, 11.319], [-2.01, 8.772, 11.353], [-10.386, 8.814, 11.362], [3.009, 6.611, 12.87], [-4.131, 6.077, 13.105], [-8.698, 6.202, 13.145], [-3.622, 2.206, 13.298], [-1.944, 4.279, 13.351], [-6.778, 10.596, 13.344], [0.369, 5.594, 13.294], [-6.399, 7.569, 13.412], [-6.39, 4.966, 13.447], [-4.103, 8.702, 13.452], [-8.807, 8.767, 13.452], [-10.998, 7.397, 13.432], [-1.877, 7.152, 13.493], [-4.991, 3.706, 15.447], [1.886, 5.67, 15.41], [-2.837, 5.426, 15.485], [-0.287, 4.15, 15.484], [-10.124, 5.886, 15.479], [-0.118, 1.369, 15.459], [-8.228, 10.257, 15.527], [-7.705, 4.639, 15.614], [-2.472, 2.728, 15.548], [-5.701, 9.041, 15.534], [-10.407, 8.799, 15.551], [-5.335, 6.332, 15.552], [-7.867, 7.368, 15.578], [-0.478, 6.987, 15.614], [-2.997, 8.015, 15.729], [1.224, 4.213, 17.696], [0.991, 7.026, 17.715], [-8.792, 8.826, 17.688], [3.41, 5.765, 17.64], [-0.959, 2.678, 17.669], [-6.33, 7.677, 17.752], [-6.618, 10.397, 17.649], [-11.012, 7.288, 17.692], [-3.784, 6.568, 17.751], [-4.082, 9.228, 17.785], [-8.565, 6.069, 17.713], [-1.253, 5.449, 17.689], [-1.493, 8.231, 17.818], [-6.02, 4.972, 17.715], [-3.469, 3.879, 17.723], [1.842, 5.633, 19.843], [-2.574, 2.527, 19.86], [-8.172, 10.3, 19.85], [-0.104, 1.272, 19.794], [-0.33, 4.072, 19.865], [-5.674, 9.166, 19.898], [-10.128, 5.944, 19.854], [-10.35, 8.741, 19.871], [-3.142, 8.056, 19.94], [-7.603, 4.821, 19.904], [-7.916, 7.531, 19.87], [-0.6, 6.839, 19.868], [-5.048, 3.751, 19.912], [-5.379, 6.453, 19.879], [-2.819, 5.295, 19.881]]}}, {"contact_face": "(10-10)", "contact_strains_percent": [3.4, -5.4], "area_angstrom2": 98.4, "formula": "As52Ga24In25Zn96", "electron_barrier_eV": 0.14, "hole_barrier_eV": 0.38, "interface_energy_J_per_m2": 0.63, "rough_electron_barriers_at_the_semiconductors_upper_and_lower_faces_from_the_field_in_its_middle_eV": [0.2, 0.08], "k_mesh": [4, 2, 1], "largest_force_eV_per_angstrom": 0.03, "relaxation_settled": true, "thickest_mixed_layer_angstrom": 1.6, "contact_atoms": 96, "contact_atoms_over_3.6_angstrom_from_the_semiconductors": 64, "structure_from_the_learned_potential": {"lattice_angstrom": [[4.154, 5.92, 0.0], [-12.462, 5.92, 0.0], [-5.946, -0.009, 41.085]], "species": ["Zn", "Zn", "Zn", "Zn", "Zn", "Zn", "Zn", "Zn", "Zn", "Zn", "Zn", "Zn", "Zn", "Zn", "Zn", "Zn", "Zn", "Zn", "Zn", "Zn", "Zn", "Zn", "Zn", "Zn", "Zn", "Zn", "Zn", "Zn", "Zn", "Zn", "Zn", "Zn", "In", "As", "In", "In", "As", "In", "As", "As", "As", "As", "Ga", "As", "Ga", "Ga", "As", "Ga", "As", "As", "As", "As", "In", "In", "In", "In", "Ga", "Ga", "Ga", "Ga", "As", "As", "As", "As", "As", "In", "As", "In", "As", "In", "As", "In", "Ga", "As", "Ga", "As", "Ga", "As", "Ga", "As", "As", "In", "As", "In", "As", "In", "As", "In", "Ga", "As", "Ga", "As", "Ga", "As", "Ga", "As", "As", "In", "As", "In", "As", "In", "As", "In", "Ga", "As", "Ga", "As", "Ga", "As", "Ga", "As", "As", "As", "As", "As", "In", "In", "In", "In", "Ga", "Ga", "Ga", "Ga", "As", "As", "As", "As", "Zn", "Zn", "As", "Zn", "As", "As", "Zn", "As", "In", "Zn", "Zn", "Zn", "Zn", "Zn", "Zn", "Zn", "Zn", "Zn", "Zn", "Zn", "Zn", "Zn", "Zn", "Zn", "Zn", "Zn", "Zn", "Zn", "Zn", "Zn", "Zn", "Zn", "Zn", "Zn", "Zn", "Zn", "Zn", "Zn", "Zn", "Zn", "Zn", "Zn", "Zn", "Zn", "Zn", "Zn", "Zn", "Zn", "Zn", "Zn", "Zn", "Zn", "Zn", "Zn", "Zn", "Zn", "Zn", "Zn", "Zn", "Zn", "Zn", "Zn", "Zn", "Zn", "Zn", "Zn", "Zn", "Zn", "Zn"], "cartesian_positions_angstrom": [[-9.688, 7.841, -18.572], [-6.044, 4.104, -18.573], [-7.027, 8.596, -18.587], [-0.842, 5.565, -18.622], [-5.233, 6.726, -18.513], [-1.691, 2.886, -18.469], [-2.659, 7.4, -18.432], [-7.861, 5.988, -18.609], [-8.818, 10.41, -18.465], [-0.074, 8.089, -18.43], [-10.393, 5.288, -18.172], [0.91, 3.728, -18.533], [-3.472, 4.83, -18.585], [0.178, 1.116, -18.275], [-4.484, 9.324, -18.294], [1.747, 6.167, -17.971], [-10.076, 9.418, -16.367], [-2.025, 4.585, -16.396], [-6.44, 5.573, -16.336], [-4.655, 3.707, -16.254], [-3.131, 8.845, -16.163], [-7.366, 10.072, -16.063], [-8.226, 7.52, -16.291], [-5.636, 8.06, -16.158], [-0.276, 2.623, -16.097], [-2.863, 1.869, -15.975], [-1.32, 7.056, -15.971], [-8.945, 5.058, -15.754], [-10.801, 6.839, -15.922], [0.496, 5.273, -15.644], [3.186, 6.026, -15.472], [-3.926, 6.221, -15.474], [-1.994, 8.894, -13.582], [-8.426, 10.521, -13.511], [-6.266, 8.889, -13.564], [-2.049, 2.98, -13.548], [-8.298, 4.51, -13.415], [-10.402, 8.718, -13.588], [-4.096, 4.678, -13.46], [0.071, 4.505, -13.344], [-2.028, 7.291, -11.488], [-6.263, 7.273, -11.485], [-8.303, 5.867, -11.372], [-2.074, 1.364, -11.468], [-8.325, 11.82, -11.391], [-4.138, 5.961, -11.376], [-10.375, 7.205, -11.461], [0.028, 5.907, -11.345], [-8.317, 10.464, -9.336], [-4.146, 4.585, -9.328], [-8.297, 4.532, -9.311], [0.01, 4.55, -9.3], [-2.05, 8.884, -9.383], [-6.236, 8.876, -9.385], [-2.078, 2.973, -9.376], [-10.39, 8.86, -9.391], [-8.306, 5.921, -7.256], [-8.311, 11.842, -7.263], [-4.149, 5.935, -7.252], [0.005, 5.93, -7.246], [-2.068, 7.294, -7.285], [-2.075, 1.374, -7.286], [-6.233, 7.291, -7.288], [-10.384, 7.283, -7.29], [-8.308, 4.557, -5.193], [-6.231, 8.88, -5.193], [-4.154, 4.557, -5.193], [-6.231, 2.96, -5.193], [-8.308, 10.478, -5.193], [-10.385, 8.88, -5.193], [0.0, 4.557, -5.193], [-2.077, 2.96, -5.193], [-8.308, 5.92, -3.116], [-6.231, 7.283, -3.116], [-4.154, 5.92, -3.116], [-2.077, 7.283, -3.116], [-12.462, 5.92, -3.116], [-10.385, 7.283, -3.116], [0.0, 5.92, -3.116], [-2.077, 1.363, -3.116], [-8.308, 4.557, -1.038], [-6.231, 8.88, -1.038], [-4.154, 4.557, -1.038], [-6.231, 2.96, -1.038], [-8.308, 10.478, -1.038], [-10.385, 8.88, -1.038], [0.0, 4.557, -1.038], [-2.077, 2.96, -1.038], [-8.308, 5.92, 1.038], [-6.231, 7.283, 1.038], [-4.154, 5.92, 1.038], [-2.077, 7.283, 1.038], [-12.462, 5.92, 1.038], [-10.385, 7.283, 1.038], [0.0, 5.92, 1.038], [-2.077, 1.363, 1.038], [-8.308, 4.557, 3.116], [-6.231, 8.88, 3.116], [-4.154, 4.557, 3.116], [-2.077, 8.88, 3.116], [-8.308, 10.478, 3.116], [-10.385, 8.88, 3.116], [0.0, 4.557, 3.116], [-2.077, 2.96, 3.116], [-8.308, 5.92, 5.193], [-6.231, 7.283, 5.193], [-4.154, 5.92, 5.193], [-2.077, 7.283, 5.193], [-12.462, 5.92, 5.193], [-10.385, 7.283, 5.193], [0.0, 5.92, 5.193], [-2.077, 1.363, 5.193], [-8.291, 4.496, 7.212], [-0.009, 4.539, 7.25], [-4.138, 4.572, 7.264], [-8.345, 10.477, 7.272], [-6.269, 8.89, 7.261], [-10.4, 8.838, 7.318], [-2.035, 8.851, 7.3], [-2.08, 2.928, 7.306], [-8.327, 5.878, 9.22], [-4.157, 6.053, 9.245], [0.0, 5.913, 9.296], [-8.323, 11.805, 9.363], [-6.283, 7.317, 9.371], [-10.383, 7.227, 9.416], [-2.092, 1.354, 9.427], [-2.046, 7.342, 9.474], [-6.292, 8.887, 11.159], [-2.05, 3.07, 11.089], [0.167, 4.223, 11.163], [-2.07, 9.032, 11.196], [-8.379, 4.47, 11.33], [-4.109, 4.524, 11.227], [-10.28, 8.69, 11.338], [-8.435, 10.383, 11.419], [-8.402, 6.886, 12.757], [3.049, 6.093, 13.008], [-4.091, 6.374, 12.984], [-6.441, 10.432, 13.114], [-11.019, 7.081, 13.428], [-1.54, 7.15, 13.324], [0.409, 5.431, 13.238], [-3.478, 8.869, 13.372], [-0.519, 2.668, 13.272], [-2.247, 4.584, 13.29], [-3.056, 1.955, 13.373], [-5.974, 7.906, 13.556], [-5.04, 3.71, 13.509], [-0.101, 1.238, 15.585], [-4.82, 9.444, 15.469], [1.51, 6.32, 15.464], [-7.344, 8.686, 15.643], [0.781, 3.78, 15.342], [-1.167, 5.58, 15.507], [-6.57, 11.328, 15.466], [-6.465, 4.169, 15.563], [-3.819, 4.897, 15.499], [-5.569, 6.722, 15.759], [-9.882, 7.966, 15.808], [-9.152, 10.456, 15.573], [-1.992, 3.005, 15.644], [-0.429, 8.12, 15.73], [-8.115, 6.127, 15.61], [-3.002, 7.442, 15.789], [-6.754, 5.611, 17.897], [-9.357, 4.888, 17.739], [-4.149, 6.327, 18.024], [-0.501, 2.672, 17.844], [-7.797, 10.072, 17.924], [-3.162, 1.883, 17.996], [2.061, 3.422, 18.065], [-1.586, 7.03, 18.168], [-8.559, 7.476, 18.052], [-11.181, 6.716, 17.954], [-5.96, 8.219, 18.048], [-2.342, 4.505, 17.788], [2.819, 5.987, 17.87], [-4.95, 3.745, 17.874], [0.266, 5.253, 17.818], [-3.387, 8.934, 17.949], [-7.973, 4.447, 20.137], [-6.398, 9.643, 20.255], [-5.359, 5.174, 20.21], [-1.756, 1.47, 20.196], [-9.018, 8.889, 20.366], [-0.202, 6.61, 20.4], [0.841, 2.224, 20.235], [-2.815, 5.917, 20.479], [-9.776, 6.304, 20.292], [0.067, -0.36, 20.175], [-7.172, 7.045, 20.289], [-3.561, 3.336, 20.22], [1.582, 4.773, 20.398], [-6.168, 2.568, 20.37], [-0.981, 4.089, 20.159], [-4.588, 7.762, 20.331]]}, "structure_relaxed_in_r2scan": {"lattice_angstrom": [[4.154, 5.92, 0.0], [-12.462, 5.92, 0.0], [-5.912, -0.027, 41.068]], "species": ["Zn", "Zn", "Zn", "Zn", "Zn", "Zn", "Zn", "Zn", "Zn", "Zn", "Zn", "Zn", "Zn", "Zn", "Zn", "Zn", "Zn", "Zn", "Zn", "Zn", "Zn", "Zn", "Zn", "Zn", "Zn", "Zn", "Zn", "Zn", "Zn", "Zn", "Zn", "Zn", "In", "As", "In", "In", "As", "In", "As", "As", "As", "As", "Ga", "As", "Ga", "Ga", "As", "Ga", "As", "As", "As", "As", "In", "In", "In", "In", "Ga", "Ga", "Ga", "Ga", "As", "As", "As", "As", "As", "In", "As", "In", "As", "In", "As", "In", "Ga", "As", "Ga", "As", "Ga", "As", "Ga", "As", "As", "In", "As", "In", "As", "In", "As", "In", "Ga", "As", "Ga", "As", "Ga", "As", "Ga", "As", "As", "In", "As", "In", "As", "In", "As", "In", "Ga", "As", "Ga", "As", "Ga", "As", "Ga", "As", "As", "As", "As", "As", "In", "In", "In", "In", "Ga", "Ga", "Ga", "Ga", "As", "As", "As", "As", "Zn", "Zn", "As", "Zn", "As", "As", "Zn", "As", "In", "Zn", "Zn", "Zn", "Zn", "Zn", "Zn", "Zn", "Zn", "Zn", "Zn", "Zn", "Zn", "Zn", "Zn", "Zn", "Zn", "Zn", "Zn", "Zn", "Zn", "Zn", "Zn", "Zn", "Zn", "Zn", "Zn", "Zn", "Zn", "Zn", "Zn", "Zn", "Zn", "Zn", "Zn", "Zn", "Zn", "Zn", "Zn", "Zn", "Zn", "Zn", "Zn", "Zn", "Zn", "Zn", "Zn", "Zn", "Zn", "Zn", "Zn", "Zn", "Zn", "Zn", "Zn", "Zn", "Zn", "Zn", "Zn", "Zn", "Zn"], "cartesian_positions_angstrom": [[-9.708, 7.842, -18.538], [-6.044, 4.121, -18.618], [-7.049, 8.583, -18.581], [-0.846, 5.579, -18.612], [-5.252, 6.729, -18.585], [-1.643, 2.962, -18.523], [-2.667, 7.441, -18.532], [-7.884, 5.97, -18.613], [-8.867, 10.448, -18.519], [-0.08, 8.142, -18.531], [-10.432, 5.248, -18.554], [0.952, 3.79, -18.509], [-3.45, 4.857, -18.623], [0.187, 1.13, -18.378], [-4.483, 9.344, -18.384], [1.749, 6.321, -18.451], [-10.039, 9.414, -16.324], [-2.011, 4.536, -16.376], [-6.409, 5.584, -16.373], [-4.622, 3.698, -16.303], [-3.073, 8.837, -16.228], [-7.312, 10.108, -16.222], [-8.19, 7.497, -16.296], [-5.584, 8.1, -16.163], [-0.195, 2.61, -16.123], [-2.768, 1.807, -16.075], [-1.282, 7.035, -16.109], [-8.887, 5.02, -15.717], [-10.751, 6.793, -15.977], [0.558, 5.274, -15.606], [3.272, 5.954, -15.501], [-3.922, 6.17, -15.495], [-2.03, 8.896, -13.574], [-8.466, 10.502, -13.448], [-6.338, 8.884, -13.537], [-2.095, 3.021, -13.54], [-8.348, 4.476, -13.347], [-10.432, 8.685, -13.55], [-4.139, 4.701, -13.424], [0.058, 4.493, -13.302], [-2.047, 7.286, -11.47], [-6.293, 7.255, -11.461], [-8.327, 5.849, -11.331], [-2.096, 1.373, -11.467], [-8.36, 11.806, -11.358], [-4.159, 5.965, -11.337], [-10.402, 7.181, -11.415], [0.012, 5.906, -11.325], [-8.335, 10.462, -9.304], [-4.154, 4.585, -9.303], [-8.312, 4.52, -9.279], [0.002, 4.555, -9.281], [-2.06, 8.882, -9.379], [-6.255, 8.872, -9.381], [-2.084, 2.976, -9.379], [-10.405, 8.857, -9.376], [-8.313, 5.919, -7.246], [-8.32, 11.844, -7.251], [-4.155, 5.938, -7.24], [0.001, 5.929, -7.237], [-2.071, 7.294, -7.283], [-2.081, 1.377, -7.287], [-6.24, 7.289, -7.282], [-10.391, 7.279, -7.278], [-8.308, 4.557, -5.193], [-6.231, 8.88, -5.193], [-4.154, 4.557, -5.193], [-6.231, 2.96, -5.193], [-8.308, 10.478, -5.193], [-10.385, 8.88, -5.193], [0.0, 4.557, -5.193], [-2.077, 2.96, -5.193], [-8.308, 5.92, -3.116], [-6.231, 7.283, -3.116], [-4.154, 5.92, -3.116], [-2.077, 7.283, -3.116], [-12.462, 5.92, -3.116], [-10.385, 7.283, -3.116], [0.0, 5.92, -3.116], [-2.077, 1.363, -3.116], [-8.308, 4.557, -1.038], [-6.231, 8.88, -1.038], [-4.154, 4.557, -1.038], [-6.231, 2.96, -1.038], [-8.308, 10.478, -1.038], [-10.385, 8.88, -1.038], [0.0, 4.557, -1.038], [-2.077, 2.96, -1.038], [-8.308, 5.92, 1.038], [-6.231, 7.283, 1.038], [-4.154, 5.92, 1.038], [-2.077, 7.283, 1.038], [-12.462, 5.92, 1.038], [-10.385, 7.283, 1.038], [0.0, 5.92, 1.038], [-2.077, 1.363, 1.038], [-8.308, 4.557, 3.116], [-6.231, 8.88, 3.116], [-4.154, 4.557, 3.116], [-2.077, 8.88, 3.116], [-8.308, 10.478, 3.116], [-10.385, 8.88, 3.116], [0.0, 4.557, 3.116], [-2.077, 2.96, 3.116], [-8.308, 5.92, 5.193], [-6.231, 7.283, 5.193], [-4.154, 5.92, 5.193], [-2.077, 7.283, 5.193], [-12.462, 5.92, 5.193], [-10.385, 7.283, 5.193], [0.0, 5.92, 5.193], [-2.077, 1.363, 5.193], [-8.286, 4.504, 7.201], [-0.005, 4.547, 7.247], [-4.14, 4.594, 7.277], [-8.346, 10.485, 7.271], [-6.266, 8.899, 7.258], [-10.399, 8.838, 7.324], [-2.031, 8.854, 7.307], [-2.085, 2.94, 7.307], [-8.31, 5.899, 9.204], [-4.151, 6.086, 9.268], [0.018, 5.921, 9.302], [-8.332, 11.824, 9.369], [-6.284, 7.338, 9.366], [-10.381, 7.227, 9.413], [-2.094, 1.378, 9.429], [-2.028, 7.351, 9.479], [-6.302, 8.974, 11.102], [-2.08, 3.078, 11.118], [0.145, 4.212, 11.134], [-2.04, 9.044, 11.207], [-8.367, 4.479, 11.281], [-4.116, 4.572, 11.256], [-10.316, 8.676, 11.362], [-8.491, 10.392, 11.409], [-8.4, 6.854, 12.737], [3.081, 6.061, 13.109], [-4.16, 6.325, 13.153], [-6.483, 10.464, 13.096], [-11.012, 7.072, 13.454], [-1.576, 7.126, 13.384], [0.358, 5.41, 13.234], [-3.52, 8.852, 13.356], [-0.516, 2.662, 13.296], [-2.279, 4.56, 13.342], [-3.071, 1.917, 13.423], [-6.03, 7.948, 13.514], [-5.045, 3.677, 13.548], [-0.122, 1.202, 15.608], [-4.892, 9.414, 15.474], [1.494, 6.287, 15.496], [-7.404, 8.629, 15.676], [0.726, 3.761, 15.424], [-1.206, 5.569, 15.581], [-6.63, 11.272, 15.475], [-6.548, 4.15, 15.541], [-3.864, 4.833, 15.593], [-5.648, 6.65, 15.64], [-9.943, 7.924, 15.784], [-9.185, 10.42, 15.645], [-2.005, 2.98, 15.68], [-0.45, 8.103, 15.753], [-8.205, 6.075, 15.683], [-3.045, 7.44, 15.769], [-6.766, 5.566, 17.911], [-9.385, 4.835, 17.827], [-4.18, 6.301, 17.903], [-0.507, 2.656, 17.905], [-7.798, 10.036, 17.955], [-3.129, 1.872, 17.996], [2.069, 3.403, 18.014], [-1.588, 7.037, 18.068], [-8.562, 7.449, 18.02], [-11.171, 6.707, 17.964], [-5.992, 8.172, 18.0], [-2.34, 4.481, 17.848], [2.852, 5.988, 17.892], [-4.966, 3.702, 17.94], [0.281, 5.242, 17.821], [-3.41, 8.904, 17.935], [-7.912, 4.451, 20.148], [-6.345, 9.647, 20.217], [-5.303, 5.194, 20.168], [-1.661, 1.51, 20.23], [-8.937, 8.9, 20.284], [-0.111, 6.669, 20.274], [0.927, 2.268, 20.215], [-2.73, 5.923, 20.267], [-9.713, 6.312, 20.239], [0.142, -0.343, 20.17], [-7.129, 7.036, 20.248], [-3.484, 3.355, 20.238], [1.706, 4.831, 20.241], [-6.08, 2.607, 20.318], [-0.894, 4.113, 20.179], [-4.519, 7.783, 20.23]]}}, {"contact_face": "(0001)", "contact_strains_percent": [4.2, -1.3], "area_angstrom2": 98.4, "formula": "As52Ga24In26Zn93", "electron_barrier_eV": 0.06, "hole_barrier_eV": 0.46, "interface_energy_J_per_m2": 0.65, "k_mesh": [4, 2, 1], "largest_force_eV_per_angstrom": 0.066, "relaxation_settled": true, "thickest_mixed_layer_angstrom": 0.4, "contact_atoms": 93, "contact_atoms_over_3.6_angstrom_from_the_semiconductors": 65, "structure_from_the_learned_potential": {"lattice_angstrom": [[4.154, 5.92, 0.0], [-12.462, 5.92, 0.0], [6.948, -1.175, 40.871]], "species": ["Zn", "Zn", "Zn", "Zn", "Zn", "Zn", "Zn", "Zn", "Zn", "Zn", "Zn", "Zn", "Zn", "Zn", "Zn", "Zn", "Zn", "Zn", "Zn", "Zn", "Zn", "Zn", "Zn", "Zn", "Zn", "Zn", "Zn", "Zn", "Zn", "Zn", "Zn", "Zn", "In", "In", "As", "In", "In", "As", "As", "As", "As", "As", "Ga", "As", "Ga", "As", "Ga", "Ga", "As", "As", "As", "As", "In", "In", "In", "In", "Ga", "Ga", "Ga", "Ga", "As", "As", "As", "As", "As", "In", "As", "In", "As", "In", "As", "In", "Ga", "As", "Ga", "As", "Ga", "As", "Ga", "As", "As", "In", "As", "In", "As", "In", "As", "In", "Ga", "As", "Ga", "As", "Ga", "As", "Ga", "As", "As", "In", "As", "In", "As", "In", "As", "In", "Ga", "As", "Ga", "As", "Ga", "As", "Ga", "As", "As", "As", "As", "As", "In", "In", "In", "In", "Ga", "Ga", "Ga", "Ga", "As", "As", "As", "As", "Zn", "As", "As", "As", "In", "Zn", "As", "In", "Zn", "Zn", "Zn", "Zn", "Zn", "Zn", "Zn", "Zn", "Zn", "Zn", "Zn", "Zn", "Zn", "Zn", "Zn", "Zn", "Zn", "Zn", "Zn", "Zn", "Zn", "Zn", "Zn", "Zn", "Zn", "Zn", "Zn", "Zn", "Zn", "Zn", "Zn", "Zn", "Zn", "Zn", "Zn", "Zn", "Zn", "Zn", "Zn", "Zn", "Zn", "Zn", "Zn", "Zn", "Zn", "Zn", "Zn", "Zn", "Zn", "Zn", "Zn", "Zn", "Zn", "Zn", "Zn", "Zn", "Zn", "Zn", "Zn"], "cartesian_positions_angstrom": [[-9.819, 8.561, -18.54], [1.706, 7.189, -18.526], [-2.756, 8.223, -18.502], [-5.42, 7.487, -18.611], [-10.535, 6.009, -18.626], [-4.253, 3.147, -18.32], [-7.21, 9.301, -18.516], [3.532, 5.295, -18.447], [-1.629, 3.876, -18.228], [0.114, 1.915, -18.435], [-6.098, 5.016, -18.226], [0.907, 4.591, -18.599], [-4.554, 10.072, -18.402], [-0.918, 6.424, -18.478], [-3.548, 5.739, -18.212], [-8.014, 6.744, -18.149], [-5.769, 3.452, -16.246], [-6.092, 10.509, -16.335], [1.136, 3.101, -16.304], [-8.686, 9.604, -16.224], [2.023, 5.645, -16.315], [-4.243, 8.54, -16.22], [-1.299, 2.188, -16.124], [-2.971, 4.284, -15.958], [0.293, 7.601, -16.125], [-6.791, 7.82, -16.066], [-2.307, 6.843, -15.99], [-9.596, 7.076, -15.933], [-0.423, 5.182, -15.634], [-7.561, 5.35, -15.741], [-4.94, 6.072, -15.491], [-12.089, 6.249, -15.428], [-10.296, 8.884, -13.597], [-6.215, 8.948, -13.563], [-4.238, 4.597, -13.503], [-2.103, 8.764, -13.572], [-2.135, 2.881, -13.539], [-0.012, 4.425, -13.341], [-8.269, 10.623, -13.439], [-8.245, 4.58, -13.461], [-10.334, 7.292, -11.491], [-6.214, 7.302, -11.5], [-0.003, 5.84, -11.346], [-2.122, 1.322, -11.44], [-4.156, 5.919, -11.399], [-2.058, 7.22, -11.47], [-8.274, 5.922, -11.391], [-8.292, 11.884, -11.346], [-4.164, 4.56, -9.342], [-8.292, 4.56, -9.336], [-0.0, 4.523, -9.285], [-8.294, 10.499, -9.315], [-10.359, 8.886, -9.383], [-2.076, 8.87, -9.391], [-6.223, 8.894, -9.385], [-2.095, 2.956, -9.367], [-4.156, 5.926, -7.26], [-0.001, 5.925, -7.245], [-8.3, 5.927, -7.257], [-8.3, 11.857, -7.245], [-6.227, 7.295, -7.292], [-10.372, 7.293, -7.288], [-2.076, 7.287, -7.29], [-2.079, 1.365, -7.278], [-8.308, 4.557, -5.193], [-6.231, 8.88, -5.193], [-4.154, 4.557, -5.193], [-6.231, 2.96, -5.193], [-8.308, 10.478, -5.193], [-10.385, 8.88, -5.193], [0.0, 4.557, -5.193], [-2.077, 2.96, -5.193], [-8.308, 5.92, -3.116], [-6.231, 7.283, -3.116], [-4.154, 5.92, -3.116], [-2.077, 7.283, -3.116], [-12.462, 5.92, -3.116], [-10.385, 7.283, -3.116], [0.0, 5.92, -3.116], [-2.077, 1.363, -3.116], [-8.308, 4.557, -1.038], [-6.231, 8.88, -1.038], [-4.154, 4.557, -1.038], [-6.231, 2.96, -1.038], [-8.308, 10.478, -1.038], [-10.385, 8.88, -1.038], [0.0, 4.557, -1.038], [-2.077, 2.96, -1.038], [-8.308, 5.92, 1.038], [-6.231, 7.283, 1.038], [-4.154, 5.92, 1.038], [-2.077, 7.283, 1.038], [-12.462, 5.92, 1.038], [-10.385, 7.283, 1.038], [0.0, 5.92, 1.038], [-2.077, 1.363, 1.038], [-8.308, 4.557, 3.116], [-6.231, 8.88, 3.116], [-4.154, 4.557, 3.116], [-2.077, 8.88, 3.116], [-8.308, 10.478, 3.116], [-10.385, 8.88, 3.116], [0.0, 4.557, 3.116], [-2.077, 2.96, 3.116], [-8.308, 5.92, 5.193], [-6.231, 7.283, 5.193], [-4.154, 5.92, 5.193], [-2.077, 7.283, 5.193], [-12.462, 5.92, 5.193], [-10.385, 7.283, 5.193], [0.0, 5.92, 5.193], [-2.077, 1.363, 5.193], [-8.3, 10.436, 7.201], [-0.023, 4.547, 7.251], [-8.291, 4.572, 7.278], [-4.162, 4.541, 7.282], [-10.401, 8.891, 7.258], [-6.201, 8.869, 7.282], [-2.086, 8.876, 7.268], [-2.092, 2.933, 7.317], [-8.333, 11.824, 9.206], [-8.293, 5.987, 9.307], [-0.024, 5.871, 9.332], [-4.176, 5.898, 9.345], [-10.409, 7.268, 9.314], [-2.095, 7.268, 9.356], [-2.092, 1.336, 9.436], [-6.201, 7.352, 9.441], [-6.22, 8.953, 11.233], [-8.297, 10.404, 11.226], [-0.105, 4.381, 11.338], [-8.397, 4.734, 11.469], [-10.333, 8.704, 11.5], [-1.552, 2.304, 11.565], [-4.335, 4.634, 11.586], [-2.353, 8.699, 11.548], [-6.307, 5.528, 12.982], [-2.149, 4.612, 13.044], [-4.004, 6.774, 13.059], [3.365, 5.919, 13.027], [-3.617, 2.468, 13.117], [-6.414, 10.628, 13.178], [-8.556, 6.721, 13.189], [0.777, 5.836, 13.07], [-1.527, 7.054, 13.444], [-11.021, 7.243, 13.596], [-6.263, 8.065, 13.571], [-0.974, 2.298, 14.132], [-8.791, 8.898, 14.789], [2.033, 4.99, 15.099], [-7.66, 4.548, 15.309], [-5.083, 5.314, 15.405], [-4.245, 7.95, 15.369], [-0.48, 4.359, 15.554], [-1.658, 8.721, 15.505], [-3.081, 3.464, 15.473], [-7.972, 11.618, 15.403], [0.202, 6.898, 15.431], [-6.201, 9.594, 15.597], [-9.597, 6.293, 15.646], [-2.529, 6.028, 15.491], [-7.096, 7.08, 15.766], [1.237, 2.508, 15.817], [-6.578, 11.084, 17.74], [-7.339, 8.583, 18.008], [-8.097, 5.95, 17.831], [0.012, 1.136, 17.82], [-9.146, 10.326, 17.393], [-9.847, 7.852, 18.007], [1.655, 6.362, 17.537], [0.792, 3.782, 17.998], [-0.143, 8.255, 17.735], [-0.991, 5.655, 17.803], [-1.708, 3.014, 17.752], [-6.172, 4.167, 17.789], [-2.812, 7.502, 17.765], [-3.569, 4.899, 17.698], [-4.646, 9.315, 17.752], [-5.435, 6.747, 17.8], [-9.457, 6.394, 20.158], [-6.084, 9.72, 20.109], [-6.847, 7.138, 20.164], [1.208, 2.343, 20.282], [-7.898, 11.545, 20.022], [-8.664, 9.025, 20.358], [-1.377, 1.587, 20.064], [2.039, 4.94, 19.984], [-3.18, 3.425, 19.997], [0.194, 6.771, 19.95], [-0.585, 4.214, 20.335], [-5.026, 5.269, 20.044], [-1.656, 8.599, 20.113], [-2.409, 6.011, 20.029], [-7.62, 4.542, 20.01], [-4.259, 7.854, 20.027]]}, "structure_relaxed_in_r2scan": {"lattice_angstrom": [[4.154, 5.92, 0.0], [-12.462, 5.92, 0.0], [6.889, -1.04, 40.914]], "species": ["Zn", "Zn", "Zn", "Zn", "Zn", "Zn", "Zn", "Zn", "Zn", "Zn", "Zn", "Zn", "Zn", "Zn", "Zn", "Zn", "Zn", "Zn", "Zn", "Zn", "Zn", "Zn", "Zn", "Zn", "Zn", "Zn", "Zn", "Zn", "Zn", "Zn", "Zn", "Zn", "In", "In", "As", "In", "In", "As", "As", "As", "As", "As", "Ga", "As", "Ga", "As", "Ga", "Ga", "As", "As", "As", "As", "In", "In", "In", "In", "Ga", "Ga", "Ga", "Ga", "As", "As", "As", "As", "As", "In", "As", "In", "As", "In", "As", "In", "Ga", "As", "Ga", "As", "Ga", "As", "Ga", "As", "As", "In", "As", "In", "As", "In", "As", "In", "Ga", "As", "Ga", "As", "Ga", "As", "Ga", "As", "As", "In", "As", "In", "As", "In", "As", "In", "Ga", "As", "Ga", "As", "Ga", "As", "Ga", "As", "As", "As", "As", "As", "In", "In", "In", "In", "Ga", "Ga", "Ga", "Ga", "As", "As", "As", "As", "Zn", "As", "As", "As", "In", "Zn", "As", "In", "Zn", "Zn", "Zn", "Zn", "Zn", "Zn", "Zn", "Zn", "Zn", "Zn", "Zn", "Zn", "Zn", "Zn", "Zn", "Zn", "Zn", "Zn", "Zn", "Zn", "Zn", "Zn", "Zn", "Zn", "Zn", "Zn", "Zn", "Zn", "Zn", "Zn", "Zn", "Zn", "Zn", "Zn", "Zn", "Zn", "Zn", "Zn", "Zn", "Zn", "Zn", "Zn", "Zn", "Zn", "Zn", "Zn", "Zn", "Zn", "Zn", "Zn", "Zn", "Zn", "Zn", "Zn", "Zn", "Zn", "Zn", "Zn", "Zn"], "cartesian_positions_angstrom": [[-9.767, 8.507, -18.565], [1.722, 7.099, -18.573], [-2.717, 8.169, -18.512], [-5.326, 7.426, -18.565], [-10.494, 5.939, -18.675], [-4.255, 3.041, -18.441], [-7.133, 9.262, -18.566], [3.536, 5.225, -18.59], [-1.647, 3.756, -18.501], [0.154, 1.868, -18.566], [-6.068, 4.91, -18.447], [0.907, 4.485, -18.626], [-4.498, 10.043, -18.421], [-0.903, 6.317, -18.541], [-3.505, 5.611, -18.537], [-7.918, 6.694, -18.386], [-5.761, 3.459, -16.255], [-6.062, 10.47, -16.313], [1.171, 3.035, -16.288], [-8.64, 9.62, -16.321], [2.04, 5.6, -16.385], [-4.222, 8.527, -16.198], [-1.288, 2.214, -16.151], [-3.0, 4.216, -16.176], [0.278, 7.551, -16.177], [-6.785, 7.773, -16.056], [-2.324, 6.775, -16.083], [-9.52, 7.072, -16.028], [-0.42, 5.101, -15.641], [-7.586, 5.302, -15.711], [-4.908, 5.973, -15.508], [-12.076, 6.218, -15.471], [-10.328, 8.933, -13.57], [-6.259, 9.01, -13.507], [-4.286, 4.64, -13.41], [-2.129, 8.807, -13.516], [-2.201, 2.975, -13.544], [-0.048, 4.465, -13.291], [-8.303, 10.67, -13.402], [-8.276, 4.601, -13.384], [-10.36, 7.321, -11.462], [-6.251, 7.333, -11.458], [-0.032, 5.885, -11.316], [-2.152, 1.365, -11.45], [-4.207, 5.93, -11.336], [-2.102, 7.233, -11.427], [-8.302, 5.946, -11.345], [-8.325, 11.923, -11.324], [-4.186, 4.574, -9.293], [-8.309, 4.583, -9.301], [-0.018, 4.547, -9.271], [-8.316, 10.533, -9.297], [-10.379, 8.914, -9.373], [-2.098, 8.887, -9.376], [-6.246, 8.93, -9.371], [-2.114, 2.977, -9.376], [-4.169, 5.939, -7.24], [-0.01, 5.933, -7.236], [-8.31, 5.939, -7.241], [-8.313, 11.87, -7.234], [-6.239, 7.311, -7.29], [-10.383, 7.306, -7.286], [-2.087, 7.295, -7.282], [-2.09, 1.38, -7.283], [-8.308, 4.557, -5.193], [-6.231, 8.88, -5.193], [-4.154, 4.557, -5.193], [-6.231, 2.96, -5.193], [-8.308, 10.478, -5.193], [-10.385, 8.88, -5.193], [0.0, 4.557, -5.193], [-2.077, 2.96, -5.193], [-8.308, 5.92, -3.116], [-6.231, 7.283, -3.116], [-4.154, 5.92, -3.116], [-2.077, 7.283, -3.116], [-12.462, 5.92, -3.116], [-10.385, 7.283, -3.116], [0.0, 5.92, -3.116], [-2.077, 1.363, -3.116], [-8.308, 4.557, -1.038], [-6.231, 8.88, -1.038], [-4.154, 4.557, -1.038], [-6.231, 2.96, -1.038], [-8.308, 10.478, -1.038], [-10.385, 8.88, -1.038], [0.0, 4.557, -1.038], [-2.077, 2.96, -1.038], [-8.308, 5.92, 1.038], [-6.231, 7.283, 1.038], [-4.154, 5.92, 1.038], [-2.077, 7.283, 1.038], [-12.462, 5.92, 1.038], [-10.385, 7.283, 1.038], [0.0, 5.92, 1.038], [-2.077, 1.363, 1.038], [-8.308, 4.557, 3.116], [-6.231, 8.88, 3.116], [-4.154, 4.557, 3.116], [-2.077, 8.88, 3.116], [-8.308, 10.478, 3.116], [-10.385, 8.88, 3.116], [0.0, 4.557, 3.116], [-2.077, 2.96, 3.116], [-8.308, 5.92, 5.193], [-6.231, 7.283, 5.193], [-4.154, 5.92, 5.193], [-2.077, 7.283, 5.193], [-12.462, 5.92, 5.193], [-10.385, 7.283, 5.193], [0.0, 5.92, 5.193], [-2.077, 1.363, 5.193], [-8.304, 10.434, 7.195], [-0.018, 4.547, 7.249], [-8.284, 4.572, 7.265], [-4.156, 4.546, 7.27], [-10.402, 8.878, 7.266], [-6.198, 8.878, 7.276], [-2.078, 8.871, 7.276], [-2.089, 2.928, 7.327], [-8.331, 11.808, 9.21], [-8.261, 5.976, 9.309], [-0.024, 5.859, 9.341], [-4.17, 5.924, 9.326], [-10.399, 7.234, 9.298], [-2.081, 7.27, 9.363], [-2.087, 1.326, 9.434], [-6.193, 7.364, 9.415], [-6.213, 8.959, 11.21], [-8.3, 10.368, 11.202], [-0.099, 4.371, 11.344], [-8.365, 4.699, 11.45], [-10.347, 8.689, 11.484], [-1.561, 2.231, 11.606], [-4.357, 4.671, 11.552], [-2.307, 8.691, 11.581], [-6.282, 5.596, 12.97], [-2.158, 4.603, 12.953], [-3.941, 6.748, 13.13], [3.461, 5.886, 13.061], [-3.634, 2.493, 13.183], [-6.423, 10.664, 13.15], [-8.519, 6.706, 13.179], [0.879, 5.899, 13.017], [-1.461, 6.993, 13.43], [-10.947, 7.263, 13.608], [-6.187, 8.082, 13.546], [-0.949, 2.283, 14.12], [-8.778, 8.889, 15.035], [2.026, 5.002, 15.147], [-7.641, 4.502, 15.467], [-5.072, 5.268, 15.452], [-4.287, 7.902, 15.462], [-0.56, 4.286, 15.634], [-1.643, 8.661, 15.495], [-3.1, 3.434, 15.516], [-7.944, 11.601, 15.444], [0.195, 6.806, 15.5], [-6.157, 9.65, 15.546], [-9.544, 6.295, 15.638], [-2.515, 6.01, 15.48], [-7.033, 7.037, 15.707], [1.195, 2.484, 15.787], [-6.552, 11.116, 17.762], [-7.307, 8.607, 17.88], [-8.066, 5.982, 17.83], [-0.005, 1.164, 17.825], [-9.135, 10.401, 17.558], [-9.86, 7.848, 17.984], [1.638, 6.386, 17.65], [0.797, 3.797, 17.947], [-0.151, 8.254, 17.795], [-0.973, 5.686, 17.816], [-1.74, 3.034, 17.817], [-6.156, 4.166, 17.79], [-2.798, 7.522, 17.795], [-3.565, 4.926, 17.742], [-4.663, 9.321, 17.79], [-5.417, 6.762, 17.813], [-9.499, 6.38, 20.135], [-6.12, 9.72, 20.074], [-6.908, 7.135, 20.079], [1.148, 2.318, 20.206], [-7.931, 11.57, 20.047], [-8.723, 9.017, 20.119], [-1.418, 1.606, 20.096], [1.963, 4.945, 20.025], [-3.231, 3.436, 20.04], [0.152, 6.783, 20.051], [-0.648, 4.2, 20.171], [-5.057, 5.284, 20.032], [-1.681, 8.617, 20.078], [-2.44, 6.022, 20.039], [-7.672, 4.541, 19.997], [-4.272, 7.88, 20.045]]}}], "notes_on_the_results": {"notes": ["at electron barriers under 0.17 eV the Fermi level is inside r²SCAN's own conduction band, whose electrons may hold the barrier up", "in 2 of its 4 cells the two crystals have mixed, so the interface isn't abrupt: the barrier there is that of the mixed layer found, and not of the contact's own crystal and face, and the interface energy includes the heat of that reaction, as far as this thin cell and short search let it go", "the search could add or remove atoms at the chemical potentials given, as if from a reservoir, and the interface energy includes what that gained; had the two crystals been their only source, with pure elements left over or the alloy's proportions shifted, the same cells would give 0.72 J/m², or less if those elements reacted in turn", "in cells 1 and 3 the thin contact has sheared, changed its structure or lost its order, as most atoms in its middle have left its crystal's sites, and the interface energy includes what that gained", "the learned potential has this contact's own cell up to 12% from r²SCAN's, so its choice of cells, and the strain energy that the interface energy rests on, are less sure", "the calculated gap is 0.2 to 0.4 eV narrower than the measured one"]}, "run_times": ["structure search with the learned potential PET-MAD, 5 runs (190 to 197 atoms): 783 to 1,213 s each on 16 vCPUs (AMD EPYC, Intel Xeon).", "r²SCAN relaxation in our DFT code, 4 runs (191 to 197 atoms): 187 to 589 s each on 60 vCPUs (AMD EPYC, Intel Xeon).", "r²SCAN single point in our DFT code (193 atoms): 3,402 s on 60 vCPUs (Intel Xeon).", "r²SCAN single point in our DFT code, 3 runs (191 to 197 atoms): 168 to 349 s each on 60 vCPUs (AMD EPYC, Intel Xeon)."]}